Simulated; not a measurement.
{"formula": "MgCdGe2As4", "space_group": "I-4", "property": "surface energy and band edges", "of": {"face": "(1 0 1)", "terminations": ["half a plane of As, with Cd at 0.66 Å beneath it as cut", "half a plane of As, with Mg at 0.65 Å beneath it as cut"]}, "method": {"name": "r²SCAN+rVV10 on a slab, with HSE06 for the band edges that are marked so", "program": "dft", "known_error": "In our tests on ten faces, ionisation energies were on average 0.4 eV off in HSE06 and 0.8 in r²SCAN, and up to 1.1 and 1.7 too low (MgO), and seven faces' affinities 0.3 and 0.4 eV off on average, and up to 0.9 and 1.2; the surface energy is untested."}, "notes": ["The band edges are the crystal's own, and leave out the face's states in the gap, which either side may hold.", "The cut leaves half of one plane on each side, and a face that ends in a whole plane can have very different values.", "The cut breaks 4.0 Cd–As (2.64 Å), 4.0 Mg–As (2.60 Å) and 2.7 Ge–As (2.43 Å) bonds per nm², for the two new faces together.", "The slab's two sides differ, so its energy and stress are their means, and any pair of numbers is in the order of the terminations.", "The slab is bare and stoichiometric. A learned potential (PET-OMat) chose its cut and starting positions, from which r²SCAN+rVV10 relaxed it, with its middle held. A reconstruction may have been missed."], "caution": "Some of these results are doubtful; see the notes after them.", "values": {"mean_surface_energy_J_per_m2": 0.82, "ionisation_energy_eV": [4.79, 4.71], "electron_affinity_eV": [4.01, 3.93], "ionisation_energy_hse06_eV": [4.88, 4.85], "electron_affinity_hse06_eV": [3.77, 3.74], "empty_surface_states_below_conduction_bottom_eV": 0.45, "mean_tensile_surface_stress_averaged_over_directions_N_per_m": 2.1, "outer_atoms_move_out_from_slab_middle_A": [{"As": -0.3}, {"As": -0.32}]}, "structure": {"cell": {"a": 5.949, "c": 11.142}, "sites": [["Mg", "2a", 0, 0, 0], ["Cd", "2c", 0, 0.5, 0.25], ["Ge", "2b", 0, 0, 0.5], ["Ge", "2d", 0, 0.5, 0.75], ["As", "8g", 0.2232, 0.2532, 0.6232]], "relaxed_in": "r²SCAN+rVV10", "starting_structure": "a calculated one from the Open Quantum Materials Database", "slab": {"atoms": 64, "thickness_A": 21.0, "surface_cell": {"a": 6.98, "b": 10.93, "gamma": 100.1}}}, "ground_state": {"method": "r²SCAN+rVV10", "program": "dft", "energy_above_hull_meV_per_atom": 6, "magnetic_order": "none"}, "notes_on_the_results": {"notes": ["Relaxing forms new As–As bonds of 2.54 Å.", "It moves Mg atoms by up to 1.2 Å, so the values are of a face that has rearranged, and may no longer end as it was cut.", "Another cut of this face, which the learned potential puts about as low or lower, wasn't calculated to the end or failed a check.", "The remaining notes are on the crystal's structure and ground state.", "At its size, the gap in r²SCAN+rVV10 is typically 20 to 40% too narrow, by our tests, and can be under half the real one."]}, "run_times": {"this_property": ["The learned potential PET-OMat, first guess at the structure, which DFT may not use (8 atoms): 7 s on 4 vCPUs (Intel Xeon).", "The learned potential PET-OMat, screening and relaxations of candidate slabs, 3 runs (at most 128 atoms): from 66 s (1 face) to 5.9 min (14 faces) on 16 vCPUs (AMD EPYC), summing to 8.1 min.", "r²SCAN+rVV10 single point, 28 runs: from 11 s (16 atoms, 112 k-points) to 5.3 min (64 atoms, 40 k-points, cell with vacuum) on 16 vCPUs, summing to 44 min.", "r²SCAN+rVV10 single point, 6 runs: from 24 s (8 atoms, 200 k-points) to 3.3 min (48 atoms, 15 k-points, cell with vacuum) on 4 vCPUs (Intel Xeon), summing to 7.7 min.", "r²SCAN+rVV10 relaxation in a fixed cell (24 atoms, 16 k-points, cell with vacuum, 6 steps): 3.8 min on 4 vCPUs (Intel Xeon Platinum 8488C).", "r²SCAN+rVV10 relaxation in a fixed cell, 7 runs (cell with vacuum): from 46 s (40 atoms, 16 k-points, 6 steps) to 5.0 min (64 atoms, 12 k-points, 7 steps) on 16 vCPUs, summing to 20 min.", "r²SCAN+rVV10 single point with band energies, 4 runs (cell with vacuum): from 2.0 min (64 atoms, 15 k-points, bands at 17 k-points) to 18 min (64 atoms, 15 k-points, bands at 22 k-points) on 16 vCPUs, summing to 27 min.", "r²SCAN+rVV10 single point with band energies, 2 runs (8 atoms, bands at 1 k-point): 10 s (75 k-points) and 12 s (5×5×5 k-mesh) on 4 vCPUs (Intel Xeon).", "HSE06 single point with band energies (8 atoms, 75 k-points, bands at 2 k-points): 54 s on 16 vCPUs (AMD EPYC).", "HSE06 single point, 4 runs (cell with vacuum): from 90 s (48 atoms, 4 k-points) to 8.8 min (48 atoms, 6 k-points) on 16 vCPUs, summing to 19 min.", "Together these used 33 vCPU-hours.", "These runs were for 6 cuts of its faces together."]}}